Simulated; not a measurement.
{"material": "amorphous N₅₃Si₄₂O₅ at 2.909 g/cm³", "nominal_atomic_percent": {"N": 53.0, "O": 5.0, "Si": 42.0}, "how_its_cells_were_made": "Learned potentials (NEPs) cooled 6 melts of about 100 atoms (starting temperature 4700 to 5700 K) at 33 to 40 K/ps, at the stated density. Of several coolings of each, the amorphous one of lowest energy was annealed by the learned potential PET-MAD. The amorphous ones were 1 from NEP89 and 5 from the NEP fitted to PBEsol. VASP, in r²SCAN+rVV10 without spin, then relaxed each glass's atoms at 0 K. Springs hindered gas molecules from forming while it was hot. The density is an input. So fast a quench leaves far more dangling bonds than a real film has, and the composition may really crystallise or unmix.", "cell": "Number 4 of 6. One cell's values scatter about the glass's.", "atoms_in_the_cell": {"N": 54, "O": 5, "Si": 43}, "structure": {"method": "A learned potential's quench, last relaxed in r²SCAN+rVV10 by our DFT code.", "cubic_cell_side_angstrom": 10.528, "positions_angstrom": {"N": [[9.55, 4.29, 5.21], [10.04, 7.25, 0.35], [2.03, 8.22, 5.82], [8.46, 1.99, 0.31], [2.97, 0.34, 4.96], [9.0, 8.74, 2.81], [3.61, 6.52, 7.82], [8.43, 8.39, 8.45], [7.78, 0.63, 2.68], [1.21, 9.47, 1.19], [6.51, 0.18, 9.69], [7.57, 7.06, 0.13], [2.53, 3.89, 8.5], [0.07, 0.57, 3.15], [2.81, 9.5, 7.78], [4.12, 1.41, 7.76], [3.42, 9.06, 2.27], [5.05, 4.21, 7.3], [4.83, 8.94, 6.51], [4.49, 6.67, 2.64], [5.25, 6.5, 5.45], [6.02, 9.19, 1.47], [1.77, 2.97, 3.52], [3.49, 4.03, 1.24], [2.58, 5.66, 4.55], [2.38, 6.85, 0.79], [3.75, 10.52, 10.29], [3.1, 2.92, 5.88], [0.99, 7.56, 3.17], [6.07, 2.93, 1.94], [5.65, 1.78, 4.93], [9.06, 4.69, 0.17], [4.42, 4.15, 3.93], [9.17, 5.83, 7.65], [9.01, 9.81, 0.36], [0.01, 9.77, 7.14], [8.98, 5.89, 2.76], [7.38, 10.03, 6.27], [9.01, 0.64, 8.41], [6.18, 8.81, 3.89], [5.03, 8.21, 9.57], [8.91, 2.94, 2.72], [0.37, 2.06, 6.59], [0.97, 2.97, 0.58], [1.24, 7.44, 8.55], [8.5, 1.72, 5.16], [5.52, 2.85, 9.65], [6.71, 1.99, 7.49], [1.47, 1.23, 8.91], [6.33, 6.48, 8.12], [2.66, 1.24, 2.08], [10.29, 6.86, 5.12], [5.17, 5.49, 0.17], [10.14, 3.23, 9.0]], "O": [[7.6, 7.54, 6.06], [7.61, 4.22, 8.64], [7.07, 4.19, 4.12], [1.12, 5.35, 9.6], [1.1, 5.33, 6.82]], "Si": [[1.25, 8.63, 7.37], [3.23, 9.43, 5.94], [9.14, 4.61, 8.92], [7.87, 7.0, 7.57], [1.29, 3.0, 9.32], [9.68, 2.72, 5.83], [5.13, 3.72, 0.58], [4.14, 8.18, 8.04], [1.03, 6.88, 10.15], [8.27, 0.55, 9.93], [3.76, 5.82, 1.2], [3.64, 3.23, 7.46], [9.79, 3.13, 0.25], [1.74, 1.18, 3.57], [8.79, 8.24, 10.15], [2.8, 3.94, 4.52], [4.98, 8.37, 2.63], [8.75, 9.75, 7.42], [2.96, 0.42, 8.77], [4.05, 1.53, 5.62], [9.8, 7.3, 3.48], [5.38, 9.64, 10.46], [7.61, 2.16, 1.78], [5.79, 3.22, 3.74], [8.83, 6.12, 0.99], [0.11, 0.9, 7.8], [6.3, 3.52, 8.19], [5.06, 5.9, 7.02], [7.32, 9.47, 2.69], [2.02, 5.71, 8.17], [2.23, 2.92, 1.77], [5.71, 1.37, 8.75], [8.63, 4.39, 3.67], [2.01, 8.09, 1.94], [6.04, 6.74, 9.84], [4.35, 5.87, 4.19], [6.36, 8.59, 5.62], [9.08, 1.37, 3.56], [7.03, 1.2, 5.96], [10.13, 5.6, 6.23], [10.13, 9.81, 1.83], [1.48, 6.99, 4.74], [2.78, 10.32, 1.23]]}}, "density": {"method": "It's an input.", "g_per_cm3": 2.91}, "pressure": {"method": "The static pressure at that density, in r²SCAN+rVV10 by our DFT code.", "known_error": "It was within 1.5 GPa of VASP's in 19 films. It depends on the quench, and isn't a prediction of a deposited film's stress.", "gpa": -7.6}, "thermal_conductivity": {"method": "Calculated by the harmonic theory of Allen and Feldman, in r²SCAN+rVV10 without spin, by our plane-wave PAW DFT code. That relaxed the cell's atoms again at its volume, to 0.003 eV/Å, and found its force constants by perturbation theory, at 500 eV and the k-point (¼, ¼, ¼). They were interpolated to 4×4×4 wavevectors, with the long-ranged forces of the Born charges. A mode's diffusivity sums its couplings to the others by the heat flux, and we gave that sum's delta function a Gaussian's standard deviation of 1.8 meV, which is four spacings of the lower half of the modes. The modes have Bose–Einstein statistics, and the structure is frozen at every temperature. Anharmonicity, the long free paths of sound waves, any electrons' heat and a film's interfaces are left out.", "known_error": "It failed its check, and can read far too low. For 17 films of silicon nitride, silicon and carbon at room temperature, it gave a median 0.7 of the measured value, and 0.4 to 1.0 for eight in ten. It told them apart no better than one constant does. Hydrogenated silicon came out at a third of the measured value, and a bulk diamond-like carbon at under a tenth. Three carbon films read 0.8 to 1.5 at room temperature, and 0.4 to 0.9 at 100 K.", "cautions": ["Some of these results are doubtful; see the notes after them."], "at_300_k_w_per_m_k": 1.4, "along_x_y_and_z_at_300_k_w_per_m_k": [1.41, 1.48, 1.32], "by_temperature_w_per_m_k": {"100 K": 0.488, "150 K": 0.81, "200 K": 1.07, "250 K": 1.26, "300 K": 1.4, "400 K": 1.6, "500 K": 1.71, "600 K": 1.79}, "notes_on_the_results": {"cautions": ["In this cell, halving or doubling the Gaussian changes the value at 100 K by 16%."]}}, "dielectric_response": {"method": "Perturbation theory in r²SCAN+rVV10 by our DFT code, on a shifted 2×2×2 mesh, with the ions' part from the harmonic modes at Γ. One soft mode can dominate that part in a cell.", "known_error": "These weren't checked against measurements, and defect levels in a quenched cell's gap can inflate them. In 16 cells the electronic constant was a median 7% above that of a method in VASP, and the static one 11%.", "electronic_dielectric_constant": 4.09, "static_dielectric_constant": 9.9, "mean_born_charges_e": {"N": -2.44, "O": -2.07, "Si": 3.31}}, "run_times": ["r²SCAN+rVV10 relaxation, perturbation theory with a field and Allen–Feldman sums in our DFT code (102 atoms): 611 s on 16 vCPUs (AMD EPYC)."]}